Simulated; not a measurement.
{"formula": "Fe2Al4Si5O18", "space_group": "Cccm", "property": "dielectric response", "method": {"name": "r²SCAN+U (U = 2.5 eV on Fe) finite displacements for the vibrations and the Born charges, by forces and Berry phases, and HSE06 perturbation theory for the electronic permittivity, at 0 K, in its magnetic order", "program": "dft", "known_error": "In our tests of this method on magnetic insulators in which HSE06 gave a value, most of them with a U, the electronic permittivity was typically 5% from the measured one (12 crystals, whose mean errors reached 10%), and the static one typically 7% (15, many measured at room temperature, whose mean errors reached 21%)."}, "notes": ["Perturbation theory here doesn't take r²SCAN with spin, so the electronic permittivity is HSE06's, on the same structure.", "The indices and the reflectance, at normal incidence, hold well below the gap and above the vibrations, and the polarisability is by Clausius and Mossotti's relation. A single permittivity is a mean over directions, and the single index and the reflectance follow from the mean electronic permittivity. The principal indices are listed lowest first, and the birefringence is their spread.", "Tensors have x along a and y in the plane of a and b, and a Born tensor is that of the atom at its site's listed position, with a row for each direction of the field. An element's sites are numbered in the structure's order.", "The listed frequencies are harmonic, at Γ and transverse, with each degenerate set given once, and a negative one is imaginary. Stability away from Γ wasn't calculated.", "The remaining notes are on the crystal's structure and ground state.", "In our tests on oxides, the gap in r²SCAN with a U missed measured ones by 0.5 eV on average, and was about as often too wide as too narrow.", "r²SCAN+U can choose the wrong magnetic order, or give one to a crystal that really has none."], "caution": "The crystal's structure or ground state is in some doubt; see the notes after the results.", "values": {"static_permittivity": null, "electronic_permittivity": 2.38, "ionic_permittivity": null, "refractive_index": 1.54, "principal_refractive_indices": [1.534, 1.544, 1.551], "birefringence": 0.016, "reflectance_below_the_gap": 0.046, "electronic_polarisability_Å3_per_formula_unit": 29.8, "static_permittivity_tensor": null, "electronic_permittivity_tensor": [[2.38, 0, 0], [0, 2.41, 0], [0, 0, 2.35]], "born_charges_e": [{"site": "Fe", "mean": 2.18, "tensor": [[2.24, 0, 0], [0, 2.51, 0], [0.03, 0, 1.8]]}, {"site": "Al1", "mean": 2.6, "tensor": [[2.74, 0.35, 0], [0.37, 2.3, 0], [0, 0, 2.75]]}, {"site": "Al2", "mean": 2.83, "tensor": [[2.62, 0.3, 0], [0.29, 3.16, 0], [0, 0, 2.7]]}, {"site": "Si1", "mean": 2.96, "tensor": [[2.36, 0, 0], [0, 3.55, 0], [0, 0, 2.96]]}, {"site": "Si2", "mean": 3.33, "tensor": [[3.81, 0.04, 0], [0.03, 2.93, 0], [0, 0, 3.25]]}, {"site": "Si3", "mean": 3.3, "tensor": [[3.26, -0.44, 0], [-0.36, 3.43, 0], [0, 0, 3.22]]}, {"site": "O1", "mean": -1.84, "tensor": [[-3.2, 0.62, 0], [0.63, -1.2, 0], [0, 0, -1.11]]}, {"site": "O2", "mean": -1.77, "tensor": [[-1.98, -0.96, 0], [-0.9, -2.13, 0], [0, 0, -1.2]]}, {"site": "O3", "mean": -1.72, "tensor": [[-1.21, 0.44, 0], [0.4, -2.79, 0], [0, 0, -1.15]]}, {"site": "O4", "mean": -1.71, "tensor": [[-1.41, -0.17, 0.53], [-0.14, -1.9, 0.07], [0.64, 0.06, -1.82]]}, {"site": "O5", "mean": -1.76, "tensor": [[-1.71, -0.13, -0.19], [-0.1, -1.52, 0.57], [-0.19, 0.7, -2.06]]}, {"site": "O6", "mean": -1.73, "tensor": [[-1.61, -0.1, -0.42], [-0.16, -1.57, 0.44], [-0.48, 0.53, -2.0]]}], "infrared_active_frequencies_cm-1": [93, 110, 128, 142, 146, 156, 157, 161, 163, 165, 175, 185, 190, 217, 226, 245, 254, 254, 282, 286, 298, 307, 322, 329, 341, 352, 356, 359, 390, 394, 399, 409, 432, 456, 460, 472, 473, 486, 522, 554, 562, 565, 583, 586, 645, 678, 688, 704, 739, 745, 754, 816, 902, 915, 937, 963, 963, 976, 1001, 1005, 1033, 1132, 1140, 1153, 1161, 1170, 1172], "permittivity_that_each_adds": null, "other_optical_frequencies_cm-1": [-42, 80, 91, 92, 100, 104, 110, 122, 129, 132, 140, 142, 145, 153, 176, 177, 190, 192, 195, 198, 201, 213, 213, 215, 221, 231, 233, 236, 240, 251, 255, 256, 262, 275, 279, 281, 285, 296, 300, 300, 307, 320, 323, 327, 330, 333, 357, 359, 390, 406, 413, 426, 443, 446, 449, 457, 460, 464, 473, 474, 484, 520, 522, 547, 549, 559, 564, 567, 594, 611, 615, 644, 660, 662, 682, 690, 707, 710, 718, 729, 733, 735, 796, 894, 903, 907, 915, 928, 960, 965, 970, 970, 972, 974, 1004, 1010, 1017, 1050, 1112, 1113, 1154, 1163, 1180, 1187], "highest_polar_longitudinal_frequency_cm-1": 1234}, "measured": ["Measured: refractive index 1.57 (sekaninaite, orthorhombic, at 589 nm)."], "structure": {"cell": {"a": 9.861, "b": 17.274, "c": 9.303}, "sites": [["Fe", "8h", 0, 0.1632, 0.25], ["Al", "8k", 0.25, 0.25, 0.2497], ["Al", "8l", 0.193, 0.0498, 0], ["Si", "4a", 0, 0, 0.25], ["Si", "8l", 0.0793, 0.3097, 0], ["Si", "8l", 0.2334, 0.6346, 0], ["O", "8l", 0.0759, 0.6618, 0], ["O", "8l", 0.1867, 0.3784, 0], ["O", "8l", 0.2488, 0.5435, 0], ["O", "16m", 0.0851, 0.061, 0.1516], ["O", "16m", 0.1041, 0.2553, 0.1421], ["O", "16m", 0.1964, 0.1731, 0.3575]], "relaxed_in": "r²SCAN+U (U = 2.5 eV on Fe)", "starting_structure": "a measured one from the Crystallography Open Database"}, "ground_state": {"method": "r²SCAN+U", "program": "dft", "energy_above_hull_meV_per_atom": 6, "magnetic_order": "antiferromagnetic", "kind_of_order_is_decided_in_this_method": false}, "notes_on_the_results": {"notes": ["The static permittivity is too unsure to count as a result. A vibration at Γ is imaginary, at 42i cm⁻¹, so in r²SCAN+U the crystal would distort, unless zero-point motion or heat holds it. The ions' response holds only at a minimum. Moving the atoms along the vibration at 42i cm⁻¹ would lower the space group to C2/c. As calculated, the static permittivity would be 4.90 along a, 4.68 along b and 5.36 along c, with a mean of 4.98.", "The lowest optical vibration's kinetic energy is 62% O, 15% Al and 14% Fe, and the highest one's 78% O and 20% Si.", "By site, the lowest vibration's kinetic energy is 18% O2, 14% O3, 14% Fe, 11% O4 and 10% O5.", "The structure's symmetry forbids piezoelectricity.", "A comparison in PBEsol, with a U of 3.5 eV on Fe, on the crystal relaxed again, gave no result. The electrons, or their response, did not reach self-consistency. That relaxation, and any run in PBEsol with phonons or Berry phases, count in this record's times, but not in its values.", "The remaining notes are on the crystal's structure and ground state.", "The magnetic order is undecided, since the lowest states are too close to rank with confidence.", "The gap depends on the order: in r²SCAN+U and on the same k-points, another state, with a net moment of 4.0 μB per formula unit, has a gap that is 0.16 eV narrower."]}, "run_times": {"this_property": ["r²SCAN+U finite-difference Γ-point phonons with their ground state (58 atoms, 16 k-points, spin-polarised): 3.2 h on 16 vCPUs (AMD EPYC).", "r²SCAN+U single point with Berry-phase polarisation, 51 runs (58 atoms, 3×3×3 k-mesh, spin-polarised): 5.0 to 9.6 min each on 16 vCPUs (AMD EPYC), summing to 6.5 h.", "HSE06 single point (58 atoms, 6 k-points, spin-polarised): 26 min on 16 vCPUs (AMD EPYC).", "HSE06 DFPT permittivity and Born charges with their ground state (58 atoms, 6 k-points, spin-polarised): 57 min on 32 vCPUs (AMD EPYC).", "PBEsol+U single point, 3 runs (58 atoms, spin-polarised): from 23 s (16 k-points) to 53 s (72 k-points) on 16 vCPUs (AMD EPYC), summing to 1.8 min.", "PBEsol+U search for the lowest filling of the orbitals (58 atoms, 6 k-points, spin-polarised, light settings): 83 s on 16 vCPUs (AMD EPYC).", "PBEsol+U relaxation (58 atoms, 16 k-points, spin-polarised, 5 steps): 41 s on 16 vCPUs (AMD EPYC).", "PBEsol+U single point with band energies, 2 runs (58 atoms, 72 k-points, spin-polarised): 67 s (bands at 11 k-points) and 1.7 min (bands at 51 k-points) on 16 vCPUs (AMD EPYC).", "PBEsol+U DFPT Γ-point phonons, permittivity and Born charges with their ground state, with its SCF unconverged, 2 runs (58 atoms, 16 k-points, spin-polarised): 59 to 81 min each on 16 vCPUs (AMD EPYC).", "Together these used 232 vCPU-hours."]}}